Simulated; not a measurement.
{"formula": "Mg2NiIr5B2", "space_group": "P4/mbm", "property": "magnetic moments under pressure", "method": {"name": "r²SCAN, from cells of slightly less and more volume with the shape and atoms relaxed, at 0 K", "program": "dft", "known_error": "In our tests of r²SCAN on three strongly magnetic metals, the net moment's fall with pressure was within 12% of the measured one in two of them, but three times too small in YFe₂, and in 29 crystals whose d ln m/d ln V was 1 or more, another meta-GGA found no magnetic order in half, and typically differed by a factor of two in the rest."}, "notes": ["The values leave out spin–orbit coupling.", "The remaining notes are on the crystal's structure and ground state.", "r²SCAN can give a metal moments that are too large, or that the real one lacks, and can choose the wrong order."], "caution": "The crystal's structure or ground state is in some doubt; see the notes after the results.", "structure": {"cell": {"a": 9.326, "c": 2.904}, "sites": [["Mg", "4g", 0.1765, 0.6765, 0], ["Ni", "2a", 0, 0, 0], ["Ir", "2c", 0, 0.5, 0.5], ["Ir", "8j", 0.071, 0.2128, 0.5], ["B", "4g", 0.3729, 0.8729, 0]], "relaxed_in": "r²SCAN", "starting_structure": "a calculated one from the Materials Project"}, "values": {"log_moment_slope_with_log_volume": 2.1, "hydrostatic_bulk_modulus_GPa": 240}, "ground_state": {"method": "r²SCAN", "program": "dft", "energy_above_hull_meV_per_atom": 0, "magnetic_order": "antiferromagnetic", "kind_of_order_is_decided_in_this_method": false}, "notes_on_the_results": {"notes": ["With 2% less and more volume (steps of 0.02 in ln V), and the shape and atoms relaxed, in the same magnetic order, the pressure changes by +5.04 and −4.56 GPa, which is a bulk modulus of 240 GPa. Each 1% of volume changes a by 0.36% and c by 0.28%.", "The integral of the spin density's size, which is 0.15 μB per atom, changes by −4.48% when squeezed and by +3.94% when stretched, so d ln m/d ln V is 2.10.", "The remaining notes are on the crystal's structure and ground state.", "The magnetic order is undecided, since the lowest states are too close to rank with confidence."]}, "run_times": {"this_property": ["r²SCAN relaxation in a fixed cell, 6 runs (40 atoms, 180 k-points, spin-polarised): from 2.5 min (2 steps) to 4.2 min (4 steps) on 16 vCPUs (AMD EPYC), summing to 20 min."]}}